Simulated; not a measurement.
{"formula": "NiP2O6", "space_group": "C2/c", "property": "altermagnetism and spin splitting", "method": {"name": "r²SCAN+U (U = 2.4 eV on Ni)", "program": "dft", "known_error": "Its classing of a given order agreed with a second analysis for all 137 antiferromagnets in our tests, so it is as sure as the calculated order and structure."}, "notes": ["The remaining notes are on the crystal's structure and ground state.", "A crystal with this formula and space group has been made, but this one began from another, predicted structure, and needn't have the same arrangement of atoms.", "In our tests on oxides of divalent Mn or Ni, the gap in r²SCAN with a U was mostly too narrow, by up to 1.8 eV.", "r²SCAN+U can choose the wrong magnetic order, or give one to a crystal that really has none."], "values": {"is_altermagnet": false, "largest_spin_moment_within_a_sphere_μB": 1.74}, "structure": {"cell": {"a": 9.63, "b": 8.739, "c": 4.994, "beta": 108.16}, "sites": [["Ni", "4e", 0, 0.1038, 0.25], ["P", "8f", 0.2114, 0.4086, 0.239], ["O", "8f", 0.1246, 0.0752, 0.6619], ["O", "8f", 0.1476, 0.2533, 0.1919], ["O", "8f", 0.1466, 0.495, 0.4566]], "relaxed_in": "r²SCAN+U (U = 2.4 eV on Ni)", "starting_structure": "a calculated one from the Alexandria database"}, "ground_state": {"method": "r²SCAN+U", "program": "dft", "energy_above_hull_meV_per_atom": 0, "magnetic_order": "antiferromagnetic"}, "notes_on_the_results": {"notes": ["In the calculated order, spins are parallel out to 4.99 Å, and opposed in all of the Ni–Ni pairs at 5.33 Å and in all at 6.50 Å. The real crystal's pattern can be another.", "It isn't an altermagnet, since a translation takes one spin's atoms to the other's, which makes the two spins' bands the same at every k-point. None of the orders that were searched is one."]}}